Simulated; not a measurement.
{"formula": "SrGa2S4", "space_group": "Fddd", "property": "relaxed structure and ground state", "method": {"name": "r²SCANh", "program": "dft", "in_general": "The crystal is relaxed with density functional theory in a plane-wave PAW code, using r²SCANh, a hybrid of r²SCAN with a tenth of exact exchange, with spin. DFT starts from a learned potential's guess (PET-MAD or PET-OMat) where that lies near the starting structure, and from the starting structure too where the guess goes far. A few collinear magnetic orders are tried wherever a moment survives, and the relaxation keeps the starting symmetry unless such an order lowers it. All this is at 0 K, for perfectly ordered crystals, without zero-point energy, spin–orbit coupling, a Hubbard U or long-range dispersion forces. Here r²SCAN relaxes each crystal first and searches its magnetic orders. r²SCANh then relaxes it again on a coarser k-mesh, and its energy is corrected to the usual mesh by the change that r²SCAN shows between the two. That leaves an error of about 2 meV per atom in an insulator, and up to 20 in a metal. Where both functionals give a crystal no moments and a gap of over 0.15 eV, and r²SCAN shows that the coarser mesh displaces its structure, that is corrected in the same way."}, "values": {"volume_Å3_per_atom": 23.63, "density_g_per_cm3": 3.57, "formation_energy_eV_per_atom": -1.411, "band_gap_eV": 3.93, "least_direct_gap_eV": 3.95, "magnetic_order": "none"}, "structure": {"origin_choice": 2, "cell": {"a": 12.237, "b": 20.578, "c": 21.022}, "sites": [["Sr", "8a", 0.125, 0.125, 0.125], ["Sr", "8b", 0.125, 0.125, 0.625], ["Sr", "16g", 0.125, 0.125, 0.3733], ["Ga", "32h", 0.0858, 0.3036, 0.2498], ["Ga", "32h", 0.1234, 0.2628, 0.7505], ["S", "32h", 0.0011, 0, 0.9184], ["S", "32h", 0.0012, 0.2503, 0.6687], ["S", "32h", 0.0066, 0.3452, 0.499], ["S", "32h", 0.0149, 0.077, 0.751]], "relaxed_in": "r²SCANh", "starting_structure": "a calculated one from the Materials Project", "before_relaxation": {"space_group": "Fddd", "origin_choice": 2, "cell": {"a": 12.242, "b": 20.575, "c": 20.993}, "sites": [["Sr", "8a", 0.125, 0.125, 0.125], ["Sr", "8b", 0.125, 0.125, 0.625], ["Sr", "16g", 0.125, 0.125, 0.3733], ["Ga", "32h", 0.0857, 0.3034, 0.2499], ["Ga", "32h", 0.1235, 0.2628, 0.7504], ["S", "32h", 0.001, 0, 0.9179], ["S", "32h", 0.0011, 0.2503, 0.6683], ["S", "32h", 0.0061, 0.3452, 0.499], ["S", "32h", 0.0149, 0.0772, 0.751]]}}, "notes_on_the_results": {"notes": ["Relaxed SrGa₂S₄: space group Fddd, 56 atoms in the primitive cell, 23.63 Å³ per atom, 3.57 g/cm³", "Neighbours: Sr1, Sr2 and Sr3 have 8 S at 3.11 to 3.14 Å. Ga1 and Ga2 have 4 S at 2.24 to 2.30 Å [GaS₄, with angles of 96 to 123°]. S1 and S2 have 2 Ga at 2.29 to 2.30 Å (83 to 84° apart) and 2 Sr at 3.11 to 3.14 Å. S3 and S4 have 2 Ga at 2.24 to 2.30 Å (114° apart) and 2 Sr at 3.12 to 3.13 Å. The shortest Ga–Ga distance is 3.05 Å and Sr–Ga 3.87 Å.", "Formation energy: −1.411 eV per atom, from fcc Sr (space group Fm-3m, ferromagnetic in the lowest state that our search found in r²SCANh, unlike the real metal; the moments lower it by about 15 meV per atom), α-Ga (space group Cmce) and orthorhombic S₈ (space group Fddd).", "Magnetism: no moments.", "r²SCAN had relaxed the crystal to 23.71 Å³ per atom.", "Band gap (r²SCANh): 3.93 eV, indirect, from a point near k = (0, 0.77, 0) to Γ. At their nearest, the two edges' k-points lie 0.24 Å⁻¹ apart. The least direct gap is 3.95 eV, at a point near k = (0, 0.33, 0). On this structure r²SCAN's gap is 3.28 eV, and its least direct gap is 3.30 eV. Here k is in the reciprocal axes of the conventional cell."]}, "run_times": {"this_calculation": ["The learned potential PET-MAD, first guess at the structure, which DFT may not use (56 atoms): 9 s on 4 vCPUs (AMD EPYC).", "r²SCAN single point, 3 runs (56 atoms): from 24 s (2×2×2 k-mesh, spin-polarised) to 47 s (32 k-points) on 16 vCPUs (Intel Xeon), summing to 1.8 min.", "r²SCAN single point (56 atoms, 4 k-points): 22 s on 4 vCPUs (AMD EPYC).", "r²SCAN relaxation (56 atoms, 2×2×2 k-mesh, 4 steps): 13 s on 16 vCPUs (AMD EPYC).", "r²SCANh relaxation (56 atoms, 4 k-points, 4 steps): 90 s on 32 vCPUs (Intel Xeon).", "r²SCAN single point with band energies, 3 runs (56 atoms, 2×2×2 k-mesh): from 22 s (bands at 15 k-points) to 51 s (bands at 35 k-points) on 16 vCPUs (AMD EPYC), summing to 1.7 min.", "r²SCANh single point with band energies (56 atoms, 4 k-points, bands at 2 k-points): 57 s on 32 vCPUs (AMD EPYC).", "Together these used 2.3 vCPU-hours."]}}